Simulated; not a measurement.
{"formula": "Y6Cu2Zn", "space_group": "Immm", "property": "magnetic ground state among collinear orders", "method": {"name": "r²SCAN", "program": "dft", "known_error": "On metals with no moment on V to Ni or in an f shell in our tests, it told rightly whether a magnet has a net moment or is an antiferromagnet in 4 of 7, gave moments to 7 of 18 that have no magnetic order, and made weak magnets' moments several times too large. Its competing phases and elements may have used any of our builds. Put on one zero, their energies agreed within 0.13 meV per atom in nine of ten, but about one magnetic run in fifty ended in another state."}, "notes": ["The moments are spins alone, and a site's is that within a sphere whose radius is about 0.4 of its atom's shortest bond.", "A label such as Cu1 counts that element's sites, in the structure's order.", "The polarisation is averaged over about 0.1 eV.", "This is the lowest state found from seven collinear starts."], "caution": "Some of these results are doubtful; see the notes after them.", "values": {"magnetic_order": "ferromagnetic", "kind_of_order_is_decided_in_this_method": false, "net_moment_μB_per_formula_unit": 0.31, "magnetisation_T": 0.016, "site_moments_μB": {"Cu1": 0.03}, "spin_polarisation_at_fermi_level_percent": 7}, "structure": {"cell": {"a": 9.484, "b": 9.754, "c": 10.004}, "sites": [["Y", "8l", 0, 0.311, 0.2419], ["Y", "8m", 0.1969, 0, 0.1743], ["Y", "8n", 0.2765, 0.3214, 0], ["Cu", "4g", 0, 0.1502, 0], ["Cu", "4i", 0, 0, 0.3812], ["Zn", "2b", 0, 0.5, 0.5], ["Zn", "2d", 0.5, 0, 0.5]], "relaxed_in": "r²SCAN", "starting_structure": "a calculated one from the Alexandria database"}, "ground_state": {"method": "r²SCAN", "program": "dft", "energy_above_hull_meV_per_atom": 26}, "notes_on_the_results": {"notes": ["Its moments are too faint for the states to be ranked, so the kind of order isn't decided.", "DFT often gives a metal weak moments that the real one lacks, so this one's may not be real."]}}